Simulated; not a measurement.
{"formula": "Ge2Sb2Te5", "space_group": "P-3m1", "property": "Bader charges", "method": {"name": "r²SCAN+rVV10, with Bader's analysis of the density", "program": "our DFT code", "known_error": "In our tests on over 100 crystals, our DFT code's and VASP's mean charges of an element differed by 0.01 e in the median, and by about 0.3 e at most, in perchlorates, where our DFT code's match a calculation with all the electrons."}, "notes": ["Sites are numbered by element in the order of the structure's list, and are given only where an element's atoms differ by 0.05 e or more.", "A Bader charge is not an oxidation state: in a salt it's usually smaller, and in an alloy it also counts how the atoms share the space.", "Our own script averages the atoms' charges, and gives any maximum of the density on a bond between two like atoms of a non-metal or metalloid to those atoms.", "The values leave out spin–orbit coupling.", "The remaining notes are on the crystal's structure and ground state.", "A crystal with this formula and space group has been made, but this one began from another, predicted structure, and needn't have the same arrangement of atoms.", "Without spin–orbit coupling, a narrow gap in r²SCAN+rVV10 of a compound of Sb, Te, Hg or Tl can be too wide as well as too narrow.", "With spin–orbit coupling a gap in r²SCAN+rVV10 is usually too narrow, so it needn't be nearer the real one than the gap without."], "structure": {"cell": {"a": 4.245, "c": 17.226}, "sites": [["Ge", "2d", "1/3", "2/3", 0.0992], ["Sb", "2c", 0, 0, 0.3133], ["Te", "1a", 0, 0, 0], ["Te", "2d", "1/3", "2/3", 0.4125], ["Te", "2d", "1/3", "2/3", 0.8039]], "relaxed_in": "r²SCAN+rVV10", "starting_structure": "a calculated one from the Materials Project"}, "values": {"mean_charges_e": {"Ge": 0.44, "Sb": 0.59, "Te": -0.41}, "charges_of_unlike_sites_e": {"Te1": -0.44, "Te2": -0.35, "Te3": -0.46}, "mean_basin_volumes_Å3": {"Ge": 20.2, "Sb": 25.6, "Te": 35.5}}, "ground_state": {"method": "r²SCAN+rVV10", "program": "our DFT code", "energy_above_hull_meV_per_atom": 17, "magnetic_order": "none"}, "run_times": {"this_property": ["Our DFT code, r²SCAN+rVV10 single point with Bader charges (9 atoms, 225 k-points): 22 s on 4 vCPUs (AMD EPYC)."]}}